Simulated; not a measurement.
{"formula": "BeGeP2", "space_group": "I-42d", "property": "point defect", "of": {"defect": "Ge on Be's site"}, "method": {"name": "r²SCAN supercell at one k-point, searched from several starting structures in PBEsol, corrected for its size, and set against HSE06's band edges", "program": "VASP 6.6.1, with our DFT code for the band edges and the permittivity, and pydefect 0.10.1 for the correction", "known_error": "This sort of defect wasn't checked systematically, but donors' levels deeper than 0.1 eV were 0.4 eV from measured ones on average, and anion vacancies' 0.6 eV; formation energies were 0.5 eV off for Schottky and Frenkel pairs, nearly all in halides, and a like calculation of neutral oxygen vacancies was 0.8 eV off."}, "notes": ["Charges from +2 to 0 were calculated, in a supercell of 48 atoms whose images lie 9.7 Å apart. There, at one mean-value k-point, away from Γ, VASP relaxed seven defect structures with PBEsol, and then, with r²SCAN, the best at each charge that the defect held. A relaxation stops, often at its first step in the second functional, once it is predicted to gain under 4 meV more in the first or 8 meV in the second, and that gain is counted. One that runs out of steps may have up to 50 meV left. The size correction (after Kumagai and Oba) uses a static permittivity of 10.6 to 10.9 by axis.", "Only the nearest neighbours are listed, so longer bonds may be left out.", "The remaining notes are on the crystal's structure and ground state.", "The gap in r²SCAN is typically 20 to 30% too narrow, by our tests."], "caution": "Some of these results are doubtful; see the notes after them.", "structure": {"cell": {"a": 5.185, "c": 10.399}, "sites": [["Be", "4a", 0, 0, 0], ["Ge", "4b", 0, 0, 0.5], ["P", "8d", 0.2245, 0.25, 0.125]], "relaxed_in": "r²SCAN", "starting_structure": "a calculated one from the Materials Project"}, "values": {"host_band_gap_eV": 1.62, "stable_charges": [2, 1, 0], "further_charges_may_be_stable": true, "transition_levels": [{"charges": "+2/+1", "above_valence_band_eV": 1.43, "below_conduction_band_eV": 0.19, "kind": "shallow donor"}, {"charges": "+1/0", "above_valence_band_eV": 1.57, "below_conduction_band_eV": 0.05, "kind": "shallow donor"}], "formation_energy_with_fermi_level_at_valence_band_top_eV": {"+2": -0.86, "+1": 0.56, "0": 2.13}, "formation_energy_with_fermi_level_in_mid_gap_eV": 0.76, "growth_for_these_energies": {"favours_the_defect": "most", "chemical_potentials_from_elements_at_0_K_eV": {"Ge": 0.0, "Be": -1.27}, "in_equilibrium_with": ["solid GeP from the Materials Project"]}, "opposite_growth": {"chemical_potentials_from_elements_at_0_K_eV": {"Ge": -0.16, "Be": -0.23}, "in_equilibrium_with": ["solid BeP₂ from the Materials Project", "solid Be₃P₂ (structure by analogy)"], "adds_to_formation_energy_eV": 1.2}}, "ground_state": {"method": "r²SCAN", "program": "our DFT code", "energy_above_hull_meV_per_atom": 0, "magnetic_order": "none"}, "notes_on_the_results": {"notes": ["Aligned by the mean electrostatic potential, HSE06's valence-band top lies 0.29 eV below r²SCAN's, and its conduction-band bottom 0.17 eV above r²SCAN's, whose gap is 1.16 eV with the supercell's settings. Unless it is said below, a deep level stays put while those edges move, so its depth changes by that edge's shift.", "The level (+2/+1) is shallow: no deeper state of its electron was found by a search that began in PBEsol, and a hydrogen-like model with a calculated band mass of 0.4 free-electron masses binds it by roughly 0.19 eV. The level (+1/0) is shallow: no deeper state of its electron was found by a search that began in PBEsol, and a hydrogen-like model with a calculated band mass of 0.4 free-electron masses binds it by roughly 0.047 eV.", "At a charge of +2, it has 4 P at 2.31 Å, where Be had 4 P at 2.17 Å.", "No run was made at a negative charge, since the search stops where PBEsol shows no level of the defect's own for more electrons, so such a state isn't ruled out.", "With the Fermi level less than 0.43 eV above the valence-band top its energy is below zero, so it would form until it had pushed the Fermi level back."]}, "run_times": {"this_property": ["Our DFT code, r²SCAN single point (8 atoms, 75 k-points): 6 s on 4 vCPUs (AMD EPYC).", "Our DFT code, HSE06 single point with band energies (8 atoms, 147 k-points, bands at 1 k-point): 7.2 min on 16 vCPUs (AMD EPYC).", "Our DFT code, r²SCAN single point with band energies (8 atoms, 147 k-points, bands at 4 k-points): 7 s on 4 vCPUs (AMD EPYC).", "Our DFT code, r²SCAN DFPT Γ-point phonons, permittivity and Born charges with their ground state (8 atoms, 147 k-points, further k-points of its own for the field's response): 70 s on 4 vCPUs (Intel Xeon Platinum 8488C).", "pydefect, finite-size charge corrections, 4 runs: 2 s each on 4 vCPUs (AMD EPYC), summing to 8 s.", "Its runs, timed or not, include those on the perfect crystal, and any on an element, but not those behind its hull of competing phases."]}}